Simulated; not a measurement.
{"formula": "PbSiO3", "space_group": "P2/c", "property": "relaxed structure and ground state", "method": {"name": "PBE0", "program": "dft", "in_general": "The crystal is relaxed with density functional theory in a plane-wave PAW code, using PBE0, a hybrid functional with a quarter of exact exchange, with spin. DFT starts from a learned potential's guess (PET-MAD or PET-OMat) where that lies near the starting structure, and from the starting structure too where the guess goes far. A few collinear magnetic orders are tried wherever a moment survives, and the relaxation keeps the starting symmetry unless such an order lowers it. All this is at 0 K, for perfectly ordered crystals, without zero-point energy, spin–orbit coupling, a Hubbard U or long-range dispersion forces. Here r²SCAN relaxes each crystal first and searches its magnetic orders. PBE0 then relaxes it again on a coarser k-mesh, and its energy is corrected to the usual mesh by the change that r²SCAN shows between the two. In HSE06, where we tested it, that leaves an error of about 2 meV per atom in an insulator, and up to 20 in a metal. Where both functionals give a crystal no moments and a gap of over 0.15 eV, and r²SCAN shows that the coarser mesh displaces its structure, that is corrected in the same way.", "caveats": ["Spin–orbit coupling, which is left out, may narrow this gap. In our tests on 186 insulators with lead, pooled over methods from PBE and r²SCAN to hybrids and G₀W₀, it took 0.3 eV off the gap in the median, and up to 1.4."]}, "structure": {"cell": {"a": 11.345, "b": 7.106, "c": 13.112, "beta": 119.87}, "sites": [["Pb", "4g", 0.1305, 0.4491, 0.1778], ["Pb", "4g", 0.2038, 0.1881, 0.8978], ["Pb", "4g", 0.4306, 0.1214, 0.3415], ["Si", "4g", 0.1389, 0.0937, 0.6047], ["Si", "4g", 0.2487, 0.3212, 0.4602], ["Si", "4g", 0.4641, 0.3676, 0.8455], ["O", "2a", 0, 0, 0], ["O", "2f", 0.5, 0.7291, 0.25], ["O", "4g", 0.106, 0.2144, 0.6939], ["O", "4g", 0.1445, 0.4633, 0.3583], ["O", "4g", 0.1812, 0.2584, 0.5401], ["O", "4g", 0.2478, 0.071, 0.1644], ["O", "4g", 0.278, 0.1375, 0.4041], ["O", "4g", 0.3631, 0.4556, 0.2891], ["O", "4g", 0.3885, 0.4378, 0.5451], ["O", "4g", 0.4017, 0.2039, 0.8906]], "relaxed_in": "PBE0", "starting_structure": "a measured one from the Crystallography Open Database", "before_relaxation": {"space_group": "P2/c", "cell": {"a": 11.23, "b": 7.08, "c": 12.951, "beta": 119.57}, "sites": [["Pb", "4g", 0.1292, 0.4333, 0.1739], ["Pb", "4g", 0.199, 0.1959, 0.9001], ["Pb", "4g", 0.4373, 0.1143, 0.3469], ["Si", "4g", 0.1378, 0.093, 0.6086], ["Si", "4g", 0.2494, 0.3176, 0.4616], ["Si", "4g", 0.4641, 0.3746, 0.8461], ["O", "2a", 0, 0, 0], ["O", "2f", 0.5, 0.7249, 0.25], ["O", "4g", 0.1005, 0.2065, 0.6964], ["O", "4g", 0.1399, 0.4503, 0.3538], ["O", "4g", 0.1842, 0.2542, 0.5424], ["O", "4g", 0.2501, 0.0735, 0.171], ["O", "4g", 0.289, 0.1272, 0.4159], ["O", "4g", 0.3626, 0.4442, 0.2868], ["O", "4g", 0.3838, 0.4403, 0.5419], ["O", "4g", 0.3999, 0.2125, 0.8929]]}}, "values": {"volume_Å3_per_atom": 15.28, "density_g_per_cm3": 6.16, "formation_energy_eV_per_atom": -2.243, "band_gap_eV": 5.01, "least_direct_gap_eV": 5.06, "magnetic_order": "none"}, "measured": ["Measured at an unlisted temperature: a = 11.230 Å, b = 7.080 Å, c = 12.951 Å and β = 119.57° (Boucher and Peacor, Zeitschrift für Kristallographie 126, 98, 1968; COD 9008141). The relaxed volume is 2.4% larger. In the measured cell, the relaxed fractional coordinates put every atom within 0.16 Å of its measured place."], "notes_on_the_results": {"notes": ["Relaxed PbSiO₃: space group P2/c, 60 atoms in the primitive cell, 15.28 Å³ per atom, 6.16 g/cm³", "Neighbours: Pb1 has 6 O (3 at 2.29 to 2.43 and 3 at 2.91 to 3.04 Å) [1 more O at 3.40 Å]. Pb2 has 4 O at 2.30 to 2.55 Å [PbO₄, all to one side, with angles of 74 to 167°]. Pb3 has 4 O at 2.24 to 2.48 Å [PbO₄, all to one side, with angles of 74 to 155°]. Si1, Si2 and Si3 have 4 O at 1.60 to 1.65 Å [SiO₄ tetrahedron, angles 103 to 115°]. O1 has 2 Si at 1.63 Å (180° apart). O2 and O9 have 2 Si at 1.64 to 1.65 Å (131° apart). O3, O7, O8 and O10 have 1 Si at 1.61 to 1.64 Å and 2 Pb at 2.26 to 2.48 Å. O4 has 1 Si at 1.62 Å and 3 Pb (1 at 2.29, 1 at 2.55 and 1 at 2.91 Å). O5 has 2 Si at 1.64 and 1.65 Å (150° apart) and 1 Pb at 2.99 Å. O6 has 1 Si at 1.60 Å and 1 Pb at 2.24 Å (Si–O–Pb 136°). The shortest Si–Si distance is 2.99 Å, Pb–Si 3.38 Å and Pb–Pb 3.46 Å.", "Formation energy: −2.243 eV per atom, from fcc Pb (space group Fm-3m), Si (space group Fd-3m) and O₂ molecules.", "Magnetism: no moments.", "r²SCAN had relaxed the crystal to 14.97 Å³ per atom.", "Band gap (PBE0): 5.01 eV, indirect, from a point near k = (0.15, 0.5, −0.55) to the zone-boundary point k = (0, 0.5, 0). At their nearest, the two edges' k-points lie 0.27 Å⁻¹ apart. The least direct gap is 5.06 eV, at the zone-boundary point k = (0, 0.5, 0). Spin–orbit coupling, which is left out, may narrow this gap. In our tests on 186 insulators with lead, pooled over methods from PBE and r²SCAN to hybrids and G₀W₀, it took 0.3 eV off the gap in the median, and up to 1.4. On this structure r²SCAN's gap is 3.56 eV, and its least direct gap is 3.61 eV. Here k is in the reciprocal axes of the conventional cell."]}, "run_times": {"this_calculation": ["The learned potential PET-MAD, first guess at the structure, which DFT may not use (60 atoms): 14 s on 4 vCPUs (Intel Xeon).", "r²SCAN single point, 4 runs (60 atoms): from 25 s (9 k-points) to 38 s (12 k-points, spin-polarised) on 16 vCPUs, summing to 2.2 min.", "r²SCAN relaxation (60 atoms, 12 k-points, 6 steps): 63 s on 16 vCPUs (Intel Xeon).", "PBE0 relaxation (60 atoms, 9 k-points, 7 steps): 3.4 min on 32 vCPUs (AMD EPYC).", "r²SCAN single point with band energies, 3 runs (60 atoms, 12 k-points): from 14 s (bands at 11 k-points) to 57 s (bands at 50 k-points) on 16 vCPUs, summing to 1.7 min.", "PBE0 single point with band energies (60 atoms, 9 k-points, bands at 3 k-points): 48 s on 32 vCPUs (AMD EPYC).", "Together these used 3.6 vCPU-hours."]}}